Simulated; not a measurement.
{"formula": "NaCaY(SO4)3", "space_group": "R3c", "property": "relaxed structure and formation energy", "method": {"name": "r²SCAN", "program": "dft", "known_error": "On oxides and halides in our tests, it missed measured formation enthalpies by 0.07 eV per atom and volumes by 1% on average. Its competing phases and elements may have used any of our builds. Put on one zero, their energies agreed within 0.13 meV per atom in nine of ten, but about one magnetic run in fifty ended in another state."}, "notes": ["The hull is built from a list of measured and predicted phases of these elements, in the same method. Most of those were relaxed by a learned potential and then loosely by DFT, which in a few left the potential's cell as it was.", "In our tests the cohesive energies of 22 transition metals missed by 0.4 eV per atom on average, and a compound carries its elements' errors in proportion.", "A label such as O1 counts that element's sites, in the structure's order.", "Our list of phases has no other structure of this formula, so none was compared.", "The relaxed crystal is itself among the listed phases, one from the Materials Project.", "The gap in r²SCAN is typically 20 to 30% too narrow, by our tests."], "structure": {"cell": {"a": 9.06, "c": 23.423}, "sites": [["Na", "6a", 0, 0, 0.0013], ["Ca", "6a", 0, 0, 0.1459], ["Y", "6a", 0, 0, 0.3501], ["S", "18b", -0.0049, 0.3001, 0.2474], ["O", "18b", -0.0166, 0.2051, 0.1957], ["O", "18b", 0.0078, 0.1859, 0.9176], ["O", "18b", 0.1312, 0.455, 0.9656], ["O", "18b", 0.1519, 0.4668, 0.2464]], "relaxed_in": "r²SCAN", "before_relaxation": {"source": "a calculated one from the Materials Project", "space_group": "R3c", "cell": {"a": 9.198, "c": 24.255}, "sites": [["Na", "6a", 0, 0, 0], ["Ca", "6a", 0, 0, 0.147], ["Y", "6a", 0, 0, 0.3487], ["S", "18b", 0.0004, 0.2949, 0.2474], ["O", "18b", 0.0209, 0.2149, 0.198], ["O", "18b", 0.023, 0.2018, 0.909], ["O", "18b", 0.1427, 0.452, 0.9643], ["O", "18b", 0.1486, 0.4631, 0.2536]]}}, "values": {"formation_energy_eV_per_atom": -2.258, "energy_above_hull_meV_per_atom": 36, "cohesive_energy_eV_per_atom": 5.05, "band_gap_eV": 6.15, "gap_is_direct": true, "least_direct_gap_eV": 6.15, "density_g_per_cm3": 2.63, "volume_Å3_per_atom": 15.42, "magnetic_order": "none", "dimensions_of_bonding": 3, "is_polar": true, "nearest_neighbours_Å": {"S–O": 1.46, "Y–O": 2.23, "Ca–O": 2.26, "Na–O": 2.53}, "neighbours": {"Na": "6 O (3 at 2.53 and 3 at 2.56 Å)", "Ca": "6 O (3 at 2.26 and 3 at 2.32 Å) [CaO₆ octahedron, angles 80 to 96°]", "Y": "6 O (3 at 2.23 and 3 at 2.29 Å) [YO₆ octahedron, angles 77 to 94°]", "S": "4 O (1 at 1.46, 1 at 1.47 and 2 at 1.49 Å)", "O1": "1 S at 1.46 Å and 1 Ca at 2.26 Å", "O2": "1 S at 1.49 Å, 1 Y at 2.29 Å and 1 Na at 2.56 Å", "O3": "1 S at 1.49 Å and 1 Y at 2.23 Å", "O4": "1 S at 1.47 Å, 1 Ca at 2.32 Å and 1 Na at 2.53 Å"}, "shortest_distances_of_other_pairs_Å": {"Na–Ca": 3.39, "Na–Y": 3.54}, "lowest_mixture_of_other_formulas": [{"formula": "NaY(SO4)2", "space_group": "P2_1/m", "share_of_atoms": 0.667, "formation_energy_eV_per_atom": -2.245, "structure_is_by_analogy": true}, {"formula": "CaSO4", "space_group": "Cmcm", "share_of_atoms": 0.333, "formation_energy_eV_per_atom": -2.392, "structure_is_from": "the Materials Project"}], "energy_above_that_mixture_meV_per_atom": 36}, "notes_on_the_results": {"notes": ["DFT reaches this structure both by itself and after a learned potential has taken the relaxation's first steps. No distortion of lower symmetry was looked for, except any that an order of spins or orbitals brings, so the crystal may be unstable against one.", "Through its 6 O, Na shares faces with 1 Ca and 1 Y, and corners with 6 S. Through its 6 O, Ca shares a face with 1 Na, and corners with 6 S. Through its 6 O, Y shares a face with 1 Na, and corners with 6 S. Through its 4 O, S shares corners with 2 Na, 2 Ca and 2 Y.", "The formation energy is relative to bcc Na, fcc Ca, hcp Y (ferromagnetic in r²SCAN, unlike the real metal; the moments lower that metal by about 40 meV per Y atom), orthorhombic S₈ and O₂ molecules.", "No moments survive from a start with parallel spins.", "The band gap is direct, at Γ."]}, "run_times": {"relaxation_and_ground_state": ["The learned potential PET-MAD, first guess at the structure, which DFT may not use (36 atoms): 19 s on 4 vCPUs (AMD EPYC).", "r²SCAN single point, 2 runs (36 atoms, 16 k-points, spin-polarised): 34 to 38 s each on 4 vCPUs (Intel Xeon).", "r²SCAN single point (36 atoms, 4×4×4 k-mesh): 22 s on 16 vCPUs (Intel Xeon).", "r²SCAN relaxation, 2 runs (36 atoms, 16 k-points): 14 s (6 steps) and 18 s (7 steps) on 16 vCPUs (Intel Xeon).", "r²SCAN single point with band energies (36 atoms, 16 k-points, bands at 28 k-points): 24 s on 16 vCPUs (Intel Xeon).", "r²SCAN single point with band energies (36 atoms, 16 k-points, bands at 3 k-points): 27 s on 4 vCPUs (Intel Xeon).", "Together these used 29 vCPU-minutes."]}}